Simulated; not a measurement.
{"formula": "CdGa2SnAs4", "space_group": "I-42m", "property": "barrier to an ion's migration", "of": {"ion": "Cd", "charge": 2, "mechanism": "interstitial", "path": "the easiest"}, "method": {"name": "HSE06 in a supercell, on paths from nudged elastic bands in the learned potential PET-MAD", "program": "The DFT code, with UPET 0.3.1 and ASE 3.30 for the paths", "known_error": "In our tests on 21 barriers of charged defects in insulators, nearly all of them vacancies, HSE06 missed the measured one by 0.16 eV on average and was too low in 17, where r²SCAN missed by 0.13 eV."}, "notes": ["The barrier is the least energy, above the lowest form of one isolated interstitial, at which the hops that were found join into an endless path. The energy to make the interstitial, its binding to other defects, and zero-point motion are left out.", "The potential's own figures and the hops' lengths come from structures that the learned potential PET-MAD relaxed and DFT didn't. The potential was trained on r²SCAN, and has no notion of charge.", "HSE06 samples the supercell's whole zone with a mesh of 4 k-points.", "The search follows a limited number of forms and hops, and can miss a lower path.", "Fixed settings of the search for hops, unless a run says otherwise: BFGS relaxes the defect's forms to 0.015 eV/Å or for 150 steps, whichever comes first. Each hop is first relaxed halfway along, in up to 5 of the roomiest ways past the atoms in between. Only hops that may bear on a barrier, and a few more, get a band, by one of those ways. Another way gets one only if its middle lies below that band's top, so a lower way can be missed. A band starts with 5 to 9 images between its ends, and has springs of 1 eV/Å² and the improved tangent. FIRE moves it to 0.3 eV/Å or for 25 steps, and then, with its top image climbing and looser limits for the others, to 0.04 eV/Å or for 80 steps. A band that passes a resting place is split there. A top image that hasn't settled is then moved on its own, by BFGS. A hop is given up if its ends relax to other places, if over 0.12 eV/Å is left on its top image, or if an atom jumps over 2.2 Å between images. In a larger cell BFGS relaxes each form and saddle to 0.01 eV/Å or for 110 steps, with a saddle kept from moving along its unstable mode, or along its band if none is found. It counts as lost there if its fastest atom's distance to one of its 4 nearest neighbours changes by over 0.3 Å. Any band still running 120 minutes into the search is stopped, and so is any relaxation at 180 minutes.", "Fixed settings of the denser bands in PET-MAD: up to 12 hops that still have no saddle, and may decide the easiest path or the barrier that was asked for, get such bands from two starts, and keep the lower. Those have 7 to 35 images between their ends, whatever number the run has set, and springs of 5 eV/Å². FIRE moves them whole for up to 250 steps, and only then do their top images climb, by BFGS. They are given up 220 minutes into the search, and in this potential the search's other two limits on time are 180 minutes longer than usual.", "Fixed settings of DFT's correction of a hop: it takes up to 10 quasi-Newton steps, which start from the potential's force constants and move no atom over 0.2 Å. They end once the next is predicted to change the energy by under 0.02 eV, or 0.06 after the last that is allowed, and that change is added. A saddle whose first forces reach 0.15 eV/Å (rms) is also tested by a step off it, if any step is left. HSE06 takes its own such steps after the semilocal functional's, from that one's geometry and force constants wherever it has settled the cell.", "The values leave out spin–orbit coupling.", "The remaining notes are on the crystal's structure and ground state.", "The ground state's two gaps alone don't show whether spin–orbit coupling has inverted the bands.", "With spin–orbit coupling a gap in r²SCAN+rVV10 is usually too narrow, unless the bands are inverted, so it needn't be nearer the real one than the gap without."], "caution": "Some of these results are doubtful; see the notes after them.", "structure": {"cell": {"a": 5.852, "c": 11.732}, "sites": [["Cd", "2a", 0, 0, 0], ["Ga", "4d", 0, 0.5, 0.25], ["Sn", "2b", 0, 0, 0.5], ["As", "8i", 0.2502, 0.2502, 0.1346]], "relaxed_in": "r²SCAN+rVV10", "starting_structure": "a calculated one from the Alexandria database"}, "values": {"barrier_eV": 0.49, "path_crosses_the_crystal": "in the ab plane", "hops_calculated_in_DFT": [{"between": "form B and form C", "length_Å": 2.53, "saddle_above_the_lowest_form_eV": 0.49}], "energy_above_the_lowest_form_eV": {"form B": 0.0, "form A": 0.03}, "neighbours_of_the_moving_ion": {"at_the_limiting_saddle": "3 As at 2.56 to 2.67 Å, 1 Cd at 2.69 Å and 1 Ga at 2.75 Å", "nearest_other_atom_there": "Sn at 2.88 Å", "nearest_As_there_had_they_not_moved": "2.35 to 2.63 Å"}, "by_the_learned_potential_alone": {"barrier_without_size_correction_eV": 0.49, "energies_along_the_limiting_hop_without_size_correction_eV": [0.06, 0.18, 0.34, 0.46, 0.49, 0.32, 0.2], "limiting_hop_bows_by_Å": 0.0}}, "ground_state": {"method": "r²SCAN+rVV10", "program": "dft", "energy_above_hull_meV_per_atom": 24, "magnetic_order": "none"}, "notes_on_the_results": {"notes": ["The supercell has 64 atoms and repeats every 11.7 Å, with the crystal's lattice held. The interstitial is made by adding Cd²⁺, against a uniform background charge, so no polaron goes with it. The lattice is r²SCAN+rVV10's, and HSE06's own could give another barrier. Nothing is added to HSE06 for the dispersion forces that the ground state's method has. The potential has no notion of charge, so its own energies may be those of another charge.", "As the potential relaxes it in this supercell, without DFT, the interstitial can rest in several forms. Form A is at (0.00, 0.00, 0.23), with 4 As at 2.58 to 2.64 Å, 1 Cd at 2.83 Å and 4 Ga at 3.08 Å. Form B, which is 0.06 eV higher, is at (0.00, 0.50, 0.00), with 4 As at 2.69 Å, 2 Cd at 2.99 Å, 2 Ga at 3.04 Å and 2 Sn at 3.10 Å. Form C, which is 0.20 eV higher, is at (0.27, 0.27, 0.38), with 1 Cd at 2.72 Å, 2 Ga at 2.76 Å, 6 As at 2.85 to 3.06 Å and 1 Sn at 2.91 Å. Form D, which is 0.45 eV higher, is a pair of Cd atoms 2.73 Å apart, in place of one on a site of Cd.", "The potential's figures are counted from its own lowest form, which it puts 0.06 eV below the one that is lowest in HSE06.", "The barrier isn't corrected for the strain between the defect and its periodic copies, which is often worth 0.1 eV. The potential's correction, from a cell of 320 atoms (21.9 Å), wasn't applied, since not every form and saddle could be followed into that cell.", "For comparison, r²SCAN+rVV10 by the DFT code puts the limiting saddle 0.44 eV above the same form of the interstitial, in the same supercell, where HSE06 has 0.49. r²SCAN+rVV10's forces were already small for the interstitial and the saddle, which it left as the potential had relaxed them.", "On the interstitial as the potential had relaxed it, HSE06 found forces of 0.09 eV/Å (rms), and took 1 step, which moved atoms by up to 0.03 Å. On the saddle as the potential had relaxed it, HSE06 found forces of 0.08 eV/Å (rms), and took 1 step, which moved atoms by up to 0.09 Å.", "Of 17 candidate hops, the potential has a finished band for 10. The search dropped 6 of the 17 beforehand, for lying over about 5 eV halfway or for sliding to another resting place. With no correction for the cell's size, it has the limiting hop's top at 0.49 eV. The lowest hops that this calculation left to the potential are one from form A to form C, of 2.28 Å along ⟨221⟩, with its top at 0.33 eV; one from form C to form D, in which 2 atoms move together, by 1.47 and 0.90 Å, at 0.44 eV; one from form A to form D, in which 2 atoms move together, by 2.04 and 1.47 Å, at 0.45 eV.", "HSE06's barrier was sought only for the easiest path. In the semilocal functional, the easiest path takes 0.44 eV, and joining hops into one network in all three directions takes 0.66 eV, by a calculation that rests partly on structures which only the potential relaxed.", "In the supercell the potential has 0.49 eV for the saddle that limits its own easiest path, and on the same structures, with no atom moved, a second potential, PET-OMat, has 0.34 eV.", "The remaining notes are on the crystal's structure and ground state.", "In r²SCAN+rVV10, a gap as narrow as this crystal's is often half the real one, or less."]}, "run_times": {"this_property": ["HSE06 single point (8 atoms, 75 k-points): 26 s on 16 vCPUs (Intel Xeon).", "HSE06 single point, 6 runs (65 atoms, 4 k-points, charged cell): 74 s to 3.6 min each on 32 vCPUs (Intel Xeon), summing to 13 min.", "The learned potential PET-MAD, relaxations and nudged elastic bands for an interstitial's hops, then single points of the smaller cell in PET-OMat (65 atoms, at least 10 paths, minima and saddles relaxed again with 321 atoms): 8.9 min on 16 vCPUs (Intel Xeon).", "The learned potential PET-MAD, finite-difference Hessian to precondition DFT's steps, 3 runs (65 atoms): 62 to 64 s each on 4 vCPUs (AMD EPYC), summing to 3.1 min.", "r²SCAN+rVV10 single point, 3 runs (65 atoms, 4 k-points, charged cell): 11 to 15 s each on 16 vCPUs (AMD EPYC), summing to 39 s.", "Together these used 10 vCPU-hours."]}}